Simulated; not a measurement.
{"formula": "VF3·2H2O", "space_group": "P2_1/c", "property": "dielectric response", "method": {"name": "r²SCAN+U+rVV10 (U = 1 eV on V) finite displacements for the vibrations and the Born charges, by forces and Berry phases, and HSE06 perturbation theory for the electronic permittivity, at 0 K, in its magnetic order", "program": "dft", "known_error": "In our tests of this method on magnetic insulators in which HSE06 gave a value, most of them with a U, the electronic permittivity was typically 5% from the measured one (12 crystals, whose mean errors reached 10%), and the static one typically 7% (15, many measured at room temperature, whose mean errors reached 21%), but no tested crystal was molecular or hydrogen-bonded or was made of layers or chains."}, "notes": ["Perturbation theory here doesn't take r²SCAN with spin, so the electronic permittivity is HSE06's, on the same structure.", "Harmonic stretches of bonds to H lie several per cent above the real ones.", "Any group that turns in the real crystal, and would add to the static permittivity, is held here in one orientation.", "The indices and the reflectance, at normal incidence, hold well below the gap and above the vibrations, and the polarisability is by Clausius and Mossotti's relation. A single permittivity is a mean over directions, and the single index and the reflectance follow from the mean electronic permittivity. The principal indices are listed lowest first, and the birefringence is their spread.", "Tensors have x along a and y in the plane of a and b, and a Born tensor is that of the atom at its site's listed position, with a row for each direction of the field. An element's sites are numbered in the structure's order.", "The listed frequencies are harmonic, at Γ and transverse, with each degenerate set given once. Stability away from Γ wasn't calculated.", "The remaining notes are on the crystal's structure and ground state.", "In our tests on five chlorides and bromides, the gap in r²SCAN with a U was up to 1.5 eV too narrow. We have tested no fluoride, whose gap may be several eV too narrow.", "r²SCAN+U+rVV10 can choose the wrong magnetic order, or give one to a crystal that really has none."], "structure": {"cell": {"a": 5.398, "b": 9.81, "c": 7.161, "beta": 107.98}, "sites": [["V", "2a", 0, 0, 0], ["V", "2d", 0.5, 0, 0.5], ["O", "4e", 0.1265, 0.1634, 0.875], ["O", "4e", 0.2464, 0.6293, 0.0699], ["H", "4e", 0.2238, 0.148, 0.7812], ["H", "4e", 0.2265, 0.2318, 0.9684], ["H", "4e", 0.2464, 0.7241, 0.0246], ["H", "4e", 0.2485, 0.6326, 0.2075], ["F", "4e", 0.244, 0.6183, 0.4401], ["F", "4e", 0.2445, 0.0478, 0.2512], ["F", "4e", 0.3854, 0.1483, 0.6231]], "relaxed_in": "r²SCAN+U+rVV10 (U = 1 eV on V)", "starting_structure": "a measured one from the Crystallography Open Database"}, "values": {"static_permittivity": 5.2, "electronic_permittivity": 2.3, "ionic_permittivity": 2.91, "refractive_index": 1.52, "principal_refractive_indices": [1.485, 1.524, 1.537], "birefringence": 0.052, "reflectance_below_the_gap": 0.042, "electronic_polarisability_Å3_per_formula_unit": 6.49, "static_permittivity_tensor": [[4.9, 0, 0.26], [0, 5.02, 0], [0.26, 0, 5.69]], "electronic_permittivity_tensor": [[2.24, 0, -0.06], [0, 2.32, 0], [-0.06, 0, 2.33]], "born_charges_e": [{"site": "V1", "mean": 3.33, "tensor": [[3.34, -0.12, 0.26], [-0.4, 3.07, 0.15], [0.18, 0.43, 3.57]]}, {"site": "V2", "mean": 3.36, "tensor": [[3.19, -0.33, 0.13], [-0.14, 3.29, 0.17], [0.2, -0.13, 3.59]]}, {"site": "O1", "mean": -1.1, "tensor": [[-1.01, -0.25, 0.23], [-0.23, -1.23, -0.04], [0.29, 0.04, -1.05]]}, {"site": "O2", "mean": -1.1, "tensor": [[-1.08, 0.37, 0.28], [0.27, -1.22, 0.08], [0.2, 0.03, -0.99]]}, {"site": "H1", "mean": 0.65, "tensor": [[0.83, -0.09, -0.45], [-0.1, 0.29, 0.05], [-0.47, 0.06, 0.84]]}, {"site": "H2", "mean": 0.63, "tensor": [[0.43, 0.17, 0.24], [0.16, 0.92, 0.48], [0.13, 0.25, 0.56]]}, {"site": "H3", "mean": 0.65, "tensor": [[0.35, -0.14, 0.1], [0.08, 1.17, -0.34], [0.03, -0.25, 0.42]]}, {"site": "H4", "mean": 0.62, "tensor": [[0.53, 0.07, -0.44], [0.05, 0.3, -0.07], [-0.23, -0.08, 1.04]]}, {"site": "F1", "mean": -1.23, "tensor": [[-1.23, -0.53, 0.3], [-0.48, -1.38, 0.05], [0.27, 0.11, -1.07]]}, {"site": "F2", "mean": -1.24, "tensor": [[-0.93, 0.03, -0.76], [0.04, -0.61, -0.02], [-0.74, -0.02, -2.2]]}, {"site": "F3", "mean": -1.24, "tensor": [[-1.16, 0.51, 0.31], [0.49, -1.42, -0.16], [0.33, -0.2, -1.13]]}], "infrared_active_frequencies_cm-1": [66, 75, 97, 127, 131, 148, 150, 154, 168, 174, 182, 186, 192, 198, 205, 218, 223, 227, 235, 256, 260, 266, 285, 294, 296, 315, 321, 411, 428, 492, 494, 497, 502, 513, 516, 521, 522, 523, 530, 579, 581, 647, 653, 724, 769, 778, 815, 858, 873, 882, 907, 1635, 1666, 1675, 1682, 3340, 3345, 3348, 3355, 3398, 3407, 3429, 3436], "permittivity_that_each_adds": [0.03, 0.03, 0.01, 0.0, 0.02, 0.02, 0.01, 0.0, 0.07, 0.21, 0.21, 0.09, 0.02, 0.01, 0.07, 0.03, 0.01, 0.02, 0.0, 0.06, 0.0, 0.07, 0.0, 0.21, 0.02, 0.06, 0.26, 0.06, 0.0, 0.12, 0.11, 0.04, 0.0, 0.03, 0.12, 0.26, 0.12, 0.02, 0.02, 0.03, 0.03, 0.01, 0.03, 0.15, 0.0, 0.04, 0.01, 0.0, 0.02, 0.0, 0.0, 0.0, 0.01, 0.01, 0.0, 0.02, 0.01, 0.02, 0.0, 0.02, 0.01, 0.02, 0.0], "other_optical_frequencies_cm-1": [62, 86, 92, 97, 132, 133, 139, 159, 189, 200, 207, 208, 219, 226, 237, 259, 281, 282, 289, 295, 350, 369, 414, 433, 442, 447, 495, 508, 523, 564, 569, 596, 619, 622, 716, 761, 803, 820, 825, 864, 867, 874, 1630, 1664, 1674, 1685, 3329, 3340, 3348, 3359, 3376, 3440, 3457, 3488], "highest_polar_longitudinal_frequency_cm-1": 3494}, "ground_state": {"method": "r²SCAN+U+rVV10", "program": "dft", "energy_above_hull_meV_per_atom": 0, "magnetic_order": "antiferromagnetic"}, "notes_on_the_results": {"notes": ["Of the 2.91 that the ions add to the mean permittivity, 0.26 comes from the vibration at 521 cm⁻¹ (kinetic energy 46% H, 38% F and 12% V) and 0.26 from that at 321 cm⁻¹ (49% F, 30% O and 15% V). The lowest vibration that adds 0.1 or more is at 174 cm⁻¹ (57% F, 21% O and 19% V), and adds 0.21. The polar vibrations' mean frequency, weighted by what each adds and taken over inverse squares, is 281 cm⁻¹. That leaves out those under 148 cm⁻¹, which together add only 0.10.", "The lowest optical vibration's kinetic energy is 70% F and 27% O, and the highest one's 93% H.", "The structure's symmetry forbids piezoelectricity.", "For comparison, the crystal was relaxed again and calculated wholly in PBEsol, with a U of 2.4 eV on V, without dispersion forces. Its volume there is 5.4% larger. Its gap on the k-mesh is then 1.87 eV. That gives a mean electronic permittivity of 2.50 and a static one of 5.53, with the lowest vibration at 42 cm⁻¹. That relaxation, and any run in PBEsol with phonons or Berry phases, count in this record's times, but not in its values.", "The remaining notes are on the crystal's structure and ground state.", "Its volume ends 5% smaller than in the measured structure from which it began. The calculation leaves out thermal and zero-point expansion."]}, "run_times": {"this_property": ["r²SCAN+U+rVV10 finite-difference Γ-point phonons with their ground state (40 atoms, 40 k-points, spin-polarised): 48 min on 16 vCPUs (AMD EPYC).", "r²SCAN+U+rVV10 single point with Berry-phase polarisation, 61 runs (40 atoms, 72 k-points, spin-polarised): 36 s to 3.8 min each on 16 vCPUs, summing to 62 min.", "HSE06 single point (40 atoms, 12 k-points, spin-polarised): 6.0 min on 16 vCPUs (AMD EPYC).", "HSE06 DFPT permittivity and Born charges with their ground state (40 atoms, 12 k-points, further k-points of its own for the field's response, spin-polarised): 16 min on 32 vCPUs (Intel Xeon).", "PBEsol+U single point, 2 runs (40 atoms, 36 k-points, spin-polarised): 11 to 13 s each on 16 vCPUs (AMD EPYC).", "PBEsol+U search for the lowest filling of the orbitals (40 atoms, 8 k-points, spin-polarised, light settings): 2.6 min on 4 vCPUs (Intel Xeon).", "PBEsol+U relaxation, 2 runs (40 atoms, spin-polarised): 32 s (96 k-points, 2 steps) and 44 s (36 k-points, 13 steps) on 16 vCPUs (AMD EPYC).", "PBEsol+U single point with band energies, 2 runs (40 atoms, 96 k-points, spin-polarised): 31 s (bands at 45 k-points) and 60 s (bands at 107 k-points) on 16 vCPUs (AMD EPYC).", "PBEsol+U DFPT Γ-point phonons, permittivity and Born charges with their ground state (40 atoms, 40 k-points, 48-point k-mesh for the field's response in a reduced basis, spin-polarised): 3.1 h on 16 vCPUs (Intel Xeon).", "Together these used 90 vCPU-hours."]}}